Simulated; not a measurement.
{"property": "capture of carriers at a defect's level", "host": "wurtzite GaN", "formula": "GaN", "space_group": "P6_3mc", "defect": "F on a site of N next to In on a site of Ga", "symbol": "F_N–In_Ga", "level": "(+2/+1)", "series": ["Capture at the levels of F_N–In_Ga in wurtzite GaN", "Capture at the (+2/+1) level of F_N in wurtzite GaN, alone and with a neighbouring defect", "Capture at the (+2/+1) level of In_Ga in wurtzite GaN, alone and with a neighbouring defect"], "method": "Every value is calculated by DFT, and not measured, in our plane-wave PAW DFT code. Each is under its method's name: the screened hybrid HSE06; DD-r²SCAN, which is r²SCAN with a share of 1/ε∞ = 0.184 of unscreened exact exchange; the middle-range hybrid HISS; or plain r²SCAN, whose gap is too narrow. The cell has 156 sites, on r²SCAN's lattice, with one mean-value k-point and smooth cutoffs centred on 510 eV (HSE06 and HISS) and 570 eV (DD-r²SCAN and r²SCAN). Each charge's start came from a search of many sites, shapes and spins in r²SCAN and HSE06, on an earlier build. HSE06 relaxed those starts. To find two states that a downhill path joins, one charge's structure is then given the other charge and relaxed. Each method relaxed both states at those spins, and followed each along the line through the minima, with closed shells kept unpolarised. Lower electronic states were searched for at both minima's structures, and not at the other points. The points take a looser SCF tolerance than the default, which moved a test's energy by under 0.2 meV. Where the carrier leaves its orbital on the defect, the difference of the two curves is extended as a straight line. Levels have Kumagai and Oba's correction (Phys. Rev. B 89, 195205), and count from that method's own band edges. The ions beyond the cell are added, as a second vibration that a point charge displaces, to the relaxation energies, Huang–Rhys factors, light, barriers and cross-sections. Cross-sections follow Alkauskas, Yan and Van de Walle (Phys. Rev. B 90, 075202), on each method's anharmonic curves. All take HSE06's electron–phonon coupling with the bands within 26 meV of the edge, uncorrected for the cell's charge, and a point charge's Sommerfeld factor at HSE06's harmonic mean mass. That analysis is by our own code. There is no spin–orbit coupling, dispersion term, vibrational entropy or narrowing of the gap by vibrations.", "lab_check": {"result": "This kind missed most of the marks that were set before it was compared with measurements. Only its levels passed. The figures are HSE06's, mostly for Si, Ge and GaN, and no gate oxide or silicon nitride was checked.", "levels": "Passed in HSE06 and DD-r²SCAN, and missed in the other two. 55 of 57 were found, and missed by 0.13 eV on average (10% of the gap), and by up to 0.67. DD-r²SCAN's missed by 0.13, HISS's by 0.18 and r²SCAN's by 0.28. Differences within a host missed by 0.14 eV, which is 90% of their mean size, though those over 0.2 eV had the right sign in 93% of pairs. The only three in oxides (Ga₂O₃ and ZnO) were all about 0.4 eV too shallow (34 to 71% of their depth). HSE06's gaps of GaN and AlN are 8% too narrow, and the other hybrids' 5 to 16% too wide. Oxides' gaps may be further off.", "relaxation_energies": "Missed. 20 were too large by 0.17 eV on average (53% of the measured mean), as an offset and not a factor, and the other hybrids' were larger still. In GaN about 0.07 eV of that comes from how the measured ones are defined. Changes within a host were good to 28%, and those over 0.1 eV had the right sign in 96% of pairs. Ten phonon energies were 37% too low, largely as they leave out the ions beyond the cell.", "light": "Missed. All 16 energies were too low, by 0.45 eV on average (17%; DD-r²SCAN's missed by 12% and HISS's by 11%) and by up to 1.3 in ZnO, though changes over 0.2 eV within a host all had the right sign. Ten widths in GaN were within 11% on average, but their order was unreliable.", "cross_sections": "Missed badly. 30 of 44 got a value. The 16 that release under three times their relaxation energy were off by a median factor of 10, and by up to 10⁵. The other 14 were off by a median factor of about 6,000, and by up to 10¹⁰ or more, nearly all too low, as were all 7 at attractive centres.", "barriers": "Missed. The cross-sections' own had a value for only 11, which missed by 0.02 eV on average, or as much as their size. Of the 16 classical barriers on the curves, 8 were under 0.1 eV, and the rest were 0.12 to 2.3 eV. So a high barrier or a small cross-section here doesn't show that the real capture is slow."}, "known_error": "A random sample, of 69 levels of 25 defects, was repeated in HSE06 in a cell about twice as large, at one k-point. In gaps over 2 eV the levels moved by 0.3% of the gap on average, the relaxation energies by 1.5% of their mean and the barriers by 5% of theirs. In narrower gaps those were 1.3%, 7% and 27%, the last mostly in a few cases. Cross-sections typically moved under twofold, but at worst by over 10⁵ (in Ge). By the later, fuller set of those repeats, about one in nine distances between the minima, and one in seven Huang–Rhys factors, moved by 10% or more. Searching 26 crossings in all coordinates changed their barriers by about 20% of their mean, and lowered 5 by over 0.1 eV. In a small cell, VASP's HSE06 repeated 172 sums of the two relaxation energies to 0.3% of their mean in the wider gaps, and to 0.5% in the narrower. In one more it ended in another electronic state, and was 55% higher. A barrier that rests on an extended curve is rough. Searching 61 defects again, with three times the random moves, found a lower state at 7 of their 183 stable charges (4%).", "definitions": "Q is the mass-weighted distance along the straight line from the higher charge's minimum (x = 0) to the lower's (x = 1). A charge's relaxation energy is its energy at the other's structure above its own minimum. Its phonon energy is from the cell's curvature along Q about that minimum, and its Huang–Rhys factor counts the phonons in its relaxation. A barrier on the curves is the least classical energy at which the two states meet, with the carrier at its band's edge. Tunnelling or a crossing off the line can make a real activation energy far lower, and a repulsive centre's field adds to it. Marcus's is (released − λ)²/4λ, for the mean relaxation energy λ, where the two are within twofold. A capture is inverted if it releases more than the final charge's relaxation energy. Light's energies are vertical ones, between the level and that band's edge. They're given where they lie in the gap and both charges keep the carrier on the defect, and don't show that it glows. A width is at half height, for a Gaussian. It takes one vibration along the line for all those in the cell, and so is narrower than they would give wherever soft and stiff ones both take part. A cross-section is for direct capture by many phonons alone, into one final structure, and is the coefficient over √(3kT/m), with the density-of-states mass. It leaves out capture through excited or hydrogen-like states, other vibrations, Auger capture and light, so a real one can be far larger. The carrier is taken to be in its band, though many oxides trap holes by themselves. A host's atom between the sites, with an empty site beside it, has sometimes just swung aside by about 1 Å, with its bonds whole. A small v is a vacancy.", "notes_with_values_in_HSE06_unless_they_name_another_method": ["Some of these results are doubtful; see the notes after them."], "band_gap_eV": {"HSE06": 3.21, "DD-r²SCAN": 3.69, "HISS": 4.06, "r²SCAN": 2.36}, "level_above_valence_band_eV": {"HSE06": 2.53, "DD-r²SCAN": 2.77, "HISS": 3.03, "r²SCAN": 1.94}, "distance_between_the_minima_u½Å": {"HSE06": 3.43, "DD-r²SCAN": 3.47, "HISS": 3.46, "r²SCAN": 3.45}, "longest_move_of_an_atom_Å": {"HSE06": 0.51, "DD-r²SCAN": 0.54, "HISS": 0.55, "r²SCAN": 0.51}, "part_of_each_relaxation_energy_from_ions_beyond_the_cell_eV": 0.14, "states": [{"charge": 2, "net_spin_μB": 0, "structure_in_HSE06": "One F lies on a 4-fold site of N, with 3 Ga at 2.18 to 2.29 Å and 1 In at 2.27 Å. One In lies on a 4-fold site of Ga, with 3 N at 2.05 to 2.07 Å and 1 F at 2.27 Å. Those two atoms are 2.27 Å apart.", "relaxation_energy_eV": {"HSE06": 1.08, "DD-r²SCAN": 1.15, "HISS": 1.23, "r²SCAN": 1.01}, "phonon_energy_meV": {"HSE06": 26, "DD-r²SCAN": 27, "HISS": 28, "r²SCAN": 25}, "Huang_Rhys_factor": {"HSE06": 37.0, "DD-r²SCAN": 38.0, "HISS": 40.0, "r²SCAN": 36.0}}, {"charge": 1, "net_spin_μB": 1, "structure_in_HSE06": "One F lies 0.66 Å from a 4-fold site of N, with 3 Ga at 2.06 to 2.10 Å and 1 In at 2.56 Å. One In lies on a 4-fold site of Ga, with 3 N at 2.12 Å and 1 F at 2.56 Å. Those two atoms are 2.56 Å apart.", "relaxation_is_a_rough_one_from_an_extended_curve_in": "HSE06, DD-r²SCAN, HISS and r²SCAN", "relaxation_energy_eV": {"HSE06": 0.83, "DD-r²SCAN": 0.92, "HISS": 0.94, "r²SCAN": 0.69}, "phonon_energy_meV": {"HSE06": 24, "DD-r²SCAN": 26, "HISS": 27, "r²SCAN": 23}, "Huang_Rhys_factor": {"HSE06": 30.0, "DD-r²SCAN": 32.0, "HISS": 31.0, "r²SCAN": 26.0}}], "electron_capture": {"reaction": "F_N–In_Ga(+2) + e⁻ → F_N–In_Ga(+1)", "centre": "attractive", "energy_released_eV": {"HSE06": 0.69, "DD-r²SCAN": 0.92, "HISS": 1.03, "r²SCAN": 0.42}, "barrier_rests_on_an_extended_curve_in": "HSE06, DD-r²SCAN, HISS and r²SCAN", "barrier_on_the_curves_eV": {"HSE06": 0.01, "DD-r²SCAN": 0.0, "HISS": 0.0, "r²SCAN": 0.03}, "Marcus's_barrier_eV": {"HSE06": 0.02, "DD-r²SCAN": 0.0, "HISS": 0.0, "r²SCAN": 0.05}, "absorbed_light_that_frees_the_carrier_eV": {"HSE06": 1.76, "DD-r²SCAN": 2.07, "HISS": 2.25, "r²SCAN": 1.43}, "doubts_on_the_cross_section": "A value over 2.1e-13 cm² passes what s-wave scattering allows at 300 K, so it only shows that the capture is very fast.", "direct_multiphonon_cross_section_at_300_K_cm²": {"HSE06": 5.6e-12, "DD-r²SCAN": 7.8e-12, "HISS": 8e-12, "r²SCAN": 2.6e-12}, "its_range_among_the_hybrids_in_decades": 0.2, "in_HSE06": {"coupling_eV_per_u½Å": 0.19, "coupling_taken_at": "F_N–In_Ga(+1)", "Sommerfeld_factor_at_300_K": 15.0, "coefficient_at_300_K_cm³_per_s": 0.00015, "cross_section_cm²": {"150 K": 1.3e-11, "450 K": 3.3e-12}, "its_activation_energy_near_300_K_eV": -0.03}}, "hole_capture": {"reaction": "F_N–In_Ga(+1) + h⁺ → F_N–In_Ga(+2)", "centre": "repulsive", "energy_released_eV": {"HSE06": 2.53, "DD-r²SCAN": 2.77, "HISS": 3.03, "r²SCAN": 1.94}, "Marcus's_barrier_eV": {"HSE06": 0.65, "DD-r²SCAN": 0.72, "HISS": 0.88, "r²SCAN": 0.35}, "emitted_light_eV": {"HSE06": 1.45, "DD-r²SCAN": 1.62, "HISS": 1.81, "r²SCAN": 0.93}, "its_width_at_0_K_eV": {"HSE06": 0.45, "DD-r²SCAN": 0.46, "HISS": 0.48, "r²SCAN": 0.44}, "direct_multiphonon_cross_section_at_300_K_cm²": {"HSE06": 5e-24, "DD-r²SCAN": "under 1e-24", "HISS": "under 1e-24", "r²SCAN": 5.1e-21}, "in_HSE06": {"coupling_eV_per_u½Å": 0.011, "coupling_taken_at": "F_N–In_Ga(+1)", "Sommerfeld_factor_at_300_K": 0.0056, "coefficient_at_300_K_cm³_per_s": 5.1e-17, "cross_section_cm²": {"150 K": "under 1e-24", "450 K": 1.7e-22}, "its_activation_energy_near_300_K_eV": 0.22}}, "agreement_between_methods": {"the_level_lies": {"in the gap's upper half": "HSE06, DD-r²SCAN, HISS and r²SCAN"}, "the_lower_barrier_on_the_curves_is": {"the electron's": "HSE06, DD-r²SCAN, HISS and r²SCAN"}, "the_electron's_capture_is": {"not inverted": "HSE06 and r²SCAN", "inverted": "DD-r²SCAN and HISS"}, "the_hole's_capture_is": {"inverted": "HSE06, DD-r²SCAN, HISS and r²SCAN"}, "range_of_λ_among_the_hybrids_as_percent_of_its_mean": 12}, "atoms_in_HSE06": {"orbital_that_takes_the_carrier": "By Löwdin's projections at x = 0.4 and one k-point, which can make like atoms differ, it has 26% on In1 (mostly p), 6% on Ga2 (mostly p), 6% on Ga1 (mostly p) and 6% on N3 (mostly p), and 11% on the half of the atoms that is furthest from the defect.", "bonds_and_near_distances_that_change_most_Å_from_+2_to_+1": ["F1–In1 2.266 → 2.562", "Ga3–F1 2.285 → 2.058", "Ga1–F1 2.178 → 2.084", "Ga2–F1 2.179 → 2.095", "N1–In1 2.053 → 2.119", "N2–In1 2.053 → 2.119"], "columns": "atom | place at x = 0, in Å from the defect's middle | move to x = 1, in Å | moments at x = 0 and 1, in μB | Bader charges likewise", "nearest_atoms": ["F1 | 0.00 1.08 -0.35 | -0.01 0.44 -0.26 | 0.00 0.09 | -0.84 -0.88", "In1 | 0.00 -1.08 0.35 | 0.00 0.21 -0.03 | 0.00 0.32 | 1.62 1.23", "N1 | -1.74 -1.88 -0.39 | 0.03 -0.01 0.02 | 0.00 0.05 | -1.64 -1.66", "N2 | 1.74 -1.89 -0.39 | -0.02 -0.02 0.01 | 0.00 0.06 | -1.64 -1.66", "N3 | 0.00 -0.89 2.41 | 0.00 -0.04 0.04 | 0.00 0.07 | -1.65 -1.66", "Ga1 | -1.82 2.00 0.40 | 0.04 -0.03 -0.02 | 0.00 0.05 | 1.70 1.67", "Ga2 | 1.83 2.00 0.40 | -0.05 -0.04 -0.02 | 0.00 0.05 | 1.70 1.67", "Ga3 | 0.00 0.94 -2.63 | 0.00 0.01 0.04 | 0.00 0.03 | 1.69 1.71"]}, "curves_in_HSE06": {"columns": "x | Q in u½Å | the cell's energy in eV above its own minimum, of F_N–In_Ga(+2) | of F_N–In_Ga(+1). Brackets mark a point that the curve leaves out, as one charge's electrons are changing their state there or before it, and a dash one that wasn't obtained.", "points": ["-1.54 | -5.29 | 2.640 | (3.352)", "-1.16 | -3.97 | 1.420 | (2.144)", "-0.77 | -2.64 | 0.609 | (1.333)", "-0.38 | -1.30 | 0.144 | (0.832)", "0.00 | 0.00 | 0.000 | (0.541)", "0.20 | 0.69 | 0.039 | (0.399)", "0.40 | 1.37 | 0.155 | 0.252", "0.60 | 2.06 | 0.345 | 0.122", "0.80 | 2.75 | 0.606 | 0.032", "1.00 | 3.43 | 0.934 | 0.000", "1.42 | 4.88 | 1.833 | 0.156", "1.82 | 6.26 | 2.910 | 0.606", "2.24 | 7.70 | 4.233 | 1.396", "2.70 | 9.25 | (5.731) | 2.580"]}, "host_crystal": {"primitive_cell_Å": ["3.1839 0.0000 0.0000", "-1.5920 2.7574 0.0000", "0.0000 0.0000 5.1846"], "supercell_matrix": [[3, -1, 1], [-2, -3, 2], [1, -2, -2]], "nearest_image_Å": 12.6, "means_over_directions_in_r²SCAN": {"optical_permittivity": 5.43, "static_permittivity": 9.95, "mean_longitudinal_optical_phonon_meV": 91}, "masses_of_one_band_and_valley_in_HSE06": {"electron": {"density_of_states": 0.2, "harmonic_mean": 0.2}, "hole": {"density_of_states": 1.4, "harmonic_mean": 0.51}}}, "notes_on_the_results": {"notes_with_values_in_HSE06_unless_they_name_another_method": ["F_N–In_Ga(+1) is never the lowest charge (a negative U), by at least 0.17 eV: +2 and 0 are equal at 2.36 eV from the valence band's edge."]}, "run_times": ["HSE06 relaxation and search for lower electronic states in our DFT code, 3 runs (156 atoms): 20 to 35 s each on one H100.", "HSE06 in our DFT code: both charges' relaxations, the points of both curves, and the searches for lower electronic states (156 atoms): 204 s on one H100.", "HSE06 relaxation of the perfect supercell, and band edges in the primitive cell, in our DFT code (156 atoms): 16 s on one H200.", "HSE06 electron–phonon couplings with the band edges in our DFT code (156 atoms): 132 s on one H100.", "DD-r²SCAN in our DFT code: both charges' relaxations, the points of both curves, and the searches for lower electronic states (156 atoms): 243 s on one H100.", "DD-r²SCAN relaxation of the perfect supercell, and band edges in the primitive cell, in our DFT code (156 atoms): 23 s on one H200.", "HISS in our DFT code: both charges' relaxations, the points of both curves, and the searches for lower electronic states (156 atoms): 278 s on one H100.", "HISS relaxation of the perfect supercell, and band edges in the primitive cell, in our DFT code (156 atoms): 27 s on one H200.", "r²SCAN in our DFT code: both charges' relaxations, the points of both curves, and the searches for lower electronic states (156 atoms): 943 s on 32 vCPUs (AMD EPYC 9755).", "r²SCAN relaxation of the perfect supercell, and band edges in the primitive cell, in our DFT code (156 atoms): 24 s on 32 vCPUs (AMD EPYC)."]}